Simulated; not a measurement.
{"material": "bilayer WO₂Cl₂", "family": "bilayers of layered halides, oxides and other crystals", "design": {"layer": "WO2Cl2"}, "method": "The DFT code. r²SCAN+rVV10 with PAW at 500 eV (700 eV for the lattice) and 0.1 eV of Gaussian smearing, on two layers in about 14 Å or more of vacuum. The lattice and atoms are relaxed, and again with the layers pressed up to 1.2 Å closer, and the lower minimum is kept. Then one layer is moved in steps of 0.1 to 0.25 Å, and the planes of atoms are nudged. Band gaps are found on a k-mesh, where any spin–orbit shift is r²SCAN's, and any shift to HSE06 is interpolated from a mesh that may be coarser.", "check_against_measurements": {"summary": "The gap was compared with those of 43 bulk crystals (Crystallography Open Database), 36 of them with halogens outermost. On the 40 that gave a value it was 0.02 Å too wide on average, and 0.11 Å off in a change between two of them, against 1.0 Å for predicting none. Only three had gaps under 2 Å, which came out about 0.16 Å too narrow, and without them the error is 0.09 Å against 0.46. All but one had at most 8 atoms in a layer's cell, as only half of the list does. The comparison leaves out hydroxides, which are unchecked, and five layers with pnictogens outermost that had been compared earlier, one of which was 1.1 Å wider than its bulk crystal. The stiffnesses were compared with 13 crystals' each, nearly all from a bulk crystal's elastic constants or vibrations, which needn't be a bilayer's. A change in the shear stiffness was off by a factor of 2.3, against 2.7 for predicting none, and one in the normal stiffness by a factor of 2.6, which is no better than predicting none. Without that same pnictogen the factors are 1.5 and 1.9. The work of separation is unchecked.", "properties": {"gap between the layers": {"bar": "met", "least_change_taken_as_resolved": "0.35 Å"}}, "failed": {"normal stiffness": "an error in a change of 0.96 in the logarithm, against a bar of 0.25 and 0.88 for predicting no change"}}, "no_result": "The stack has no clear minimum of energy near its relaxed structure.", "run_times": ["r²SCAN+rVV10 single points, 2 runs (10 atoms): 18 to 22 s each on 16 vCPUs (AMD EPYC, Intel Xeon).", "r²SCAN+rVV10 relaxation of the lattice in the DFT code, 2 runs (20 atoms): 320 to 379 s each on 16 vCPUs (AMD EPYC).", "r²SCAN+rVV10 relaxation, 3 runs (10 to 20 atoms): 37 to 56 s each on 16 vCPUs (AMD EPYC, Intel Xeon).", "r²SCAN+rVV10 single points, 9 runs (20 atoms): 36 to 621 s each on 16 vCPUs (AMD EPYC, Intel Xeon)."]}